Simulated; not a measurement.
{"formula": "K2LaPmTe4", "space_group": "P2/m", "property": "relaxed structure and formation energy", "method": {"name": "r²SCAN+rVV10", "program": "our DFT code"}, "notes": ["A learned potential took the relaxation's first steps, and DFT finished it. No distortion of lower symmetry was looked for, except any that an order of spins or orbitals brings, so the crystal may be unstable against one.", "The values with spin–orbit coupling rest on a further run, with no atom moved. All the others leave it out. In our tests on six compounds, our DFT code and VASP differed by 0.01 eV per atom on average in the coupling's effect on the formation energy.", "The hull is built from a list of measured and predicted phases of these elements, in the same method. Most of those were relaxed by a learned potential and then loosely by DFT, which in a few left the potential's cell as it was.", "The density takes Pm's mass number as 145.", "A label such as K1 counts that element's sites, in the structure's order.", "The formation energy is relative to bcc K, double hcp La, double hcp Pm and trigonal Te.", "Our list of phases has no other structure of this formula, so none was compared.", "Pm is calculated as trivalent, with its 4f electrons held in the core, so their moment and levels are left out. Its PAW file is pslibrary's, regenerated with an added f projector that was set by agreement with VASP.", "Holding 4f in the core leaves false steps in formation energy from one lanthanide to the next. The energy above the hull mostly cancels these steps. A frozen 4f shell overstates the lanthanides' contraction. In our r²SCAN tests against measured cells, insulators' volumes were typically 2% too large with Pr or Nd and 1 to 2% too small with Dy to Tm, against 0.5% too large with Y, La or Lu.", "Promethium has no stable isotope, so this crystal is radioactive.", "The gap in r²SCAN+rVV10 is typically 20 to 30% too narrow, by our tests.", "With spin–orbit coupling a gap in r²SCAN+rVV10 is usually too narrow, so it needn't be nearer the real one than the gap without.", "Its values with spin–orbit coupling are our DFT code's without it, plus the changes that VASP finds in r²SCAN, since our DFT code can't add it with our PAW files that hold 4f electrons in the core."], "structure": {"cell": {"a": 8.004, "b": 4.619, "c": 8.522, "beta": 108.22}, "sites": [["K", "1a", 0, 0, 0], ["K", "1e", 0.5, 0.5, 0], ["La", "1f", 0, 0.5, 0.5], ["Pm", "1g", 0.5, 0, 0.5], ["Te", "2m", 0.2452, 0, 0.72], ["Te", "2n", 0.2658, 0.5, 0.2824]], "relaxed_in": "r²SCAN+rVV10", "before_relaxation": {"source": "a calculated one from the Alexandria database", "space_group": "P2/m", "cell": {"a": 8.061, "b": 4.654, "c": 8.665, "beta": 108.04}, "sites": [["K", "1a", 0, 0, 0], ["K", "1e", 0.5, 0.5, 0], ["La", "1f", 0, 0.5, 0.5], ["Pm", "1g", 0.5, 0, 0.5], ["Te", "2m", 0.2434, 0, 0.7157], ["Te", "2n", 0.2669, 0.5, 0.2863]]}}, "values": {"formation_energy_eV_per_atom": -1.708, "energy_above_hull_meV_per_atom": 1, "band_gap_eV": 1.69, "gap_is_direct": false, "least_direct_gap_eV": 1.71, "density_g_per_cm3": 4.84, "volume_Å3_per_atom": 37.41, "magnetic_order_without_4f_moments": "none", "formation_energy_with_spin_orbit_eV_per_atom": -1.695, "band_gap_with_spin_orbit_eV": 1.43, "least_direct_gap_with_spin_orbit_eV": 1.43, "dimensions_of_bonding": 3, "is_polar": false, "nearest_neighbours_Å": {"Pm–Te": 3.17, "La–Te": 3.22, "K–Te": 3.48}, "neighbours": {"K1": "6 Te at 3.53 Å [KTe₆ octahedron, angles 82 to 98°]", "K2": "6 Te at 3.48 Å [KTe₆ octahedron, angles 82 to 98°]", "La": "6 Te (4 at 3.22 and 2 at 3.23 Å) [LaTe₆ octahedron, angles 87 to 93°]", "Pm": "6 Te (2 at 3.17 and 4 at 3.18 Å) [PmTe₆ octahedron, angles 87 to 93°]", "Te1": "1 Pm at 3.17 Å, 2 La at 3.22 Å and 3 K (2 at 3.48 and 1 at 3.53 Å)", "Te2": "2 Pm at 3.18 Å, 1 La at 3.23 Å and 3 K (1 at 3.48 and 2 at 3.53 Å)"}, "lowest_mixture_of_other_formulas": [{"formula": "KLaTe2", "space_group": "R-3m", "share_of_atoms": 0.5, "formation_energy_eV_per_atom": -1.745, "structure_is_from": "the Materials Project"}, {"formula": "KPmTe2", "space_group": "R-3m", "share_of_atoms": 0.5, "formation_energy_eV_per_atom": -1.674, "structure_is_by_analogy": true}], "energy_above_that_mixture_meV_per_atom": 1}, "notes_on_the_results": {"notes": ["Through its 6 Te, La shares edges with 2 La and 4 Pm. Through its 6 Te, Pm shares edges with 4 La and 2 Pm. That count leaves out K.", "No moments survive from a start with parallel spins.", "The band gap is indirect, from Γ to the zone-boundary point k = (0.5, 0.5, −0.5). The least direct gap lies at Γ. Here k is in the reciprocal axes of the conventional cell.", "In VASP's r²SCAN, the gap with spin–orbit coupling is 1.47 eV, against 1.73 eV without it. Its band edges weren't searched for again with spin–orbit coupling, so its gap with that may be too wide."], "on_the_method": {"known_error": "On compounds with a large volume per atom in our tests, it missed measured formation enthalpies by 0.06 eV per atom and volumes by 1.7% on average. Its competing phases and elements may have used any of our builds. Put on one zero, their energies agreed within 0.13 meV per atom in nine of ten, but about one magnetic run in fifty ended in another state."}}, "run_times": {"relaxation_and_ground_state": ["The learned potential PET-OMat, first guess at the structure, which DFT may not use (8 atoms): 9 s on 4 vCPUs (AMD EPYC).", "Our DFT code, r²SCAN+rVV10 single point (8 atoms, 32 k-points, spin-polarised): 23 s on 4 vCPUs (Intel Xeon).", "Our DFT code, r²SCAN+rVV10 relaxation (8 atoms, 32 k-points, 6 steps): 30 s on 4 vCPUs (Intel Xeon).", "Our DFT code, r²SCAN+rVV10 relaxation (8 atoms, 140 k-points, 3 steps): 24 s on 16 vCPUs (Intel Xeon).", "Our DFT code, r²SCAN+rVV10 single point with band energies (8 atoms, 32 k-points, bands at 88 k-points): 9 s on 16 vCPUs (Intel Xeon).", "Our DFT code, r²SCAN+rVV10 single point with band energies (8 atoms, 32 k-points, bands at 19 k-points): 18 s on 4 vCPUs (Intel Xeon)."]}}